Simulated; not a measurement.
{"formula": "Zr3TeI7", "space_group": "P3m1", "property": "electric field gradients and quadrupole couplings", "method": {"name": "r²SCAN+rVV10", "program": "dft", "known_error": "In our tests on 74 crystals, none a known magnet or with a U, 83 quadrupole couplings lay typically 10% from the measured ones, but small ones can be far off, and in four salts with nearly degenerate d orbitals Fe's Mössbauer splittings were mostly 1.6 to 3 times too large."}, "notes": ["The gradients are for atoms at rest. Vzz is the tensor's principal value of largest size. A coupling is the size of eQVzz/h, for the isotope's tabulated quadrupole moment Q (Stone, IAEA, INDC(NDS)-0833, 2021). A site's number counts its element's sites in the structure's order.", "Spin–orbit coupling is left out, which can move the gradients at and beside Te and I. In our tests it moved some heavy elements' by next to nothing, and Bi's in Bi₂Se₃ by over half.", "The gradients are those of the magnetic state, whose order, uneven filling of the orbitals or slight distortion can give a site a gradient or an asymmetry that the structure's symmetry forbids. Where it makes a site's atoms differ, the largest is given. An NQR line leaves out the hyperfine field of that order, which would split it.", "The remaining notes are on the crystal's structure and ground state.", "Without a U, the gap in r²SCAN+rVV10 of a compound with moments on an open d shell can be several times too narrow.", "r²SCAN+rVV10 can choose the wrong magnetic order, or give one to a crystal that really has none."], "values": {"sites": {"Zr": {"Vzz_1e21_V_per_m2": -4.4, "asymmetry": 0.16, "isotope": "91Zr", "quadrupole_coupling_size_MHz": 18.7, "highest_NQR_line_MHz": 5.59}, "Te": {"Vzz_1e21_V_per_m2": -0.012, "asymmetry": 0.0}, "I1": {"Vzz_1e21_V_per_m2": -8.28, "asymmetry": 0.0, "Vzz_axis": "along c", "isotope": "127I", "quadrupole_coupling_size_MHz": 138, "highest_NQR_line_MHz": 41.3}, "I2": {"Vzz_1e21_V_per_m2": -21.9, "asymmetry": 0.67, "Vzz_axis": "at 88° to its shortest bond (to Zr)", "isotope": "127I", "quadrupole_coupling_size_MHz": 364, "highest_NQR_line_MHz": 102}, "I3": {"Vzz_1e21_V_per_m2": -18.3, "asymmetry": 0.33, "Vzz_axis": "at 89° to its shortest bond (to Zr)", "isotope": "127I", "quadrupole_coupling_size_MHz": 304, "highest_NQR_line_MHz": 89.3}}}, "structure": {"cell": {"a": 8.063, "c": 6.976}, "sites": [["Zr", "3d", 0.1444, 0.8556, 0], ["Te", "1a", 0, 0, 0.286], ["I", "1b", "1/3", "2/3", 0.767], ["I", "3d", 0.5002, 0.4998, 0.2273], ["I", "3d", 0.831, 0.169, 0.735]], "relaxed_in": "r²SCAN+rVV10", "starting_structure": "a calculated one from the Alexandria database"}, "ground_state": {"method": "r²SCAN+rVV10", "program": "dft", "energy_above_hull_meV_per_atom": 9, "magnetic_order": "ferromagnetic"}, "notes_on_the_results": {"notes": ["By Löwdin's projections, I1's p orbital along the axis of Vzz holds 1.80 electrons, and the two across it 1.74 each on average; I2's p orbital along the axis of Vzz holds 1.86 electrons, and the two across it 1.72 each on average; I3's p orbital along the axis of Vzz holds 1.82 electrons, and the two across it 1.69 each on average. These counts move charge from anions to cations, so they compare only between sites with like neighbours, and to about 0.03 electron. In our tests an imbalance of under 0.2 electron followed the gradient poorly."]}, "run_times": {"this_property": ["r²SCAN+rVV10 single point with electric field gradients (11 atoms, 144 k-points, spin-polarised): 78 s on 16 vCPUs (Intel Xeon).", "r²SCAN+rVV10 single point (11 atoms, 144 k-points, spin-polarised): 65 s on 16 vCPUs (Intel Xeon).", "Together these used 38 vCPU-minutes."]}}